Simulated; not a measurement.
{"formula": "La6CoGa3", "space_group": "P2_1/c", "property": "plasma frequency and Fermi velocity", "method": {"name": "r²SCAN", "program": "The DFT code and BoltzTraP2 26.3.1", "known_error": "In our tests on 28 metals, its plasma frequencies missed the measured ones by 13% in the median and were mostly too high, most of all in the magnets Fe and FeSn, at 1.7 and 2.6 times the measured."}, "notes": ["BoltzTraP2 interpolated the bands from 2078 irreducible k-points. The sums over the Fermi surface are at 300 K, without spin–orbit coupling. The plasma frequency is Drude's, unscreened. All electrons are taken to have one mean free path λ, which isn't calculated. Correlations that make electrons heavier are left out.", "The remaining notes are on the crystal's structure and ground state.", "r²SCAN puts the magnetic metals Cr, Fe and Co too low in energy beside many of their compounds, so one that has been made can seem unstable, most of all where that element is among its competing phases."], "values": {"plasma_frequency_eV": 1.91, "rms_fermi_velocity_1e5_m_per_s": 1.98, "resistivity_times_mean_free_path_1e-16_ohm_m2": 29.2, "lowest_plasma_frequency_eV": 1.76, "highest_plasma_frequency_eV": 2.1, "resistivity_times_mean_free_path_along_best_axis_1e-16_ohm_m2": 24.7, "resistivity_times_mean_free_path_along_worst_axis_1e-16_ohm_m2": 33.5}, "structure": {"cell": {"a": 5.449, "b": 9.3, "c": 12.3, "beta": 116.31}, "sites": [["La", "4e", 0.0405, 0.176, 0.5461], ["La", "4e", 0.2353, 0.5015, 0.7295], ["La", "4e", 0.4278, 0.1593, 0.9423], ["Co", "2a", 0, 0, 0], ["Ga", "2d", 0.5, 0, 0.5], ["Ga", "4e", 0.2467, 0.6646, 0.2516]], "relaxed_in": "r²SCAN", "starting_structure": "a calculated one from the Alexandria database"}, "ground_state": {"method": "r²SCAN", "program": "dft", "energy_above_hull_meV_per_atom": 100, "magnetic_order": "none"}, "notes_on_the_results": {"notes": ["The plasma frequency is 2.10 eV along b, 1.84 at 4° from a and 1.76 at 4° from the normal to the ab plane, with a root mean square of 1.91. On their own k-mesh, these sums have 0.99 states per eV and atom at the Fermi level.", "The resistivity times λ is 24.7 × 10⁻¹⁶ Ω m² along b, 30.9 at 13° from a and 33.5 at 13° from the normal to the ab plane, with a harmonic mean of 29.2."]}, "run_times": {"this_property": ["r²SCAN single point with band energies, 10 runs (20 atoms, 90 k-points): from 51 s (bands at 48 k-points) to 5.4 min (bands at 1,039 k-points) on 16 vCPUs (Intel Xeon), summing to 26 min.", "BoltzTraP2, band interpolation and Boltzmann transport, 5 runs (20 atoms): from 2 s (11 bands, 48 irreducible k-points) to 22 s (12 bands, 2,078 irreducible k-points) on 4 vCPUs (AMD EPYC), summing to 33 s.", "Together these used 6.9 vCPU-hours."]}}